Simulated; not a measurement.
{"formula": "Mn2NbV3O12", "space_group": "P1", "property": "band gap and magnetic moments under pressure", "method": {"name": "r²SCAN+U (U = 1.7 eV on Mn and 1 eV on V), from cells of slightly less and more volume with the shape and atoms relaxed, at 0 K", "program": "dft", "known_error": "In our tests of r²SCAN on nine mostly stiff crystals without moments, the gap's dE/d ln V was on average 1.0 eV from the measured one and its dE/dP 7 meV per GPa, though a soft crystal's error per GPa can be many times that, and those tests say nothing of a magnet's slopes."}, "notes": ["The remaining notes are on the crystal's structure and ground state.", "In our tests on oxides of divalent Mn or Ni, the gap in r²SCAN with a U was mostly too narrow, by up to 1.8 eV.", "r²SCAN+U can choose the wrong magnetic order, or give one to a crystal that really has none."], "caution": "The crystal's structure or ground state is in some doubt; see the notes after the results.", "structure": {"cell": {"a": 5.062, "b": 6.753, "c": 7.149, "alpha": 89.98, "beta": 110.82, "gamma": 111.92}, "sites": [["Mn", "1a", 0, 0, 0], ["Mn", "1a", 0.478, 0.9922, 0.494], ["Nb", "1a", 0.3577, 0.635, 0.0869], ["V", "1a", 0.1154, 0.3422, 0.4047], ["V", "1a", 0.6213, 0.3487, 0.8993], ["V", "1a", 0.8451, 0.6408, 0.5909], ["O", "1a", -0.0044, 0.5501, 0.8338], ["O", "1a", 0.1145, 0.1073, 0.3291], ["O", "1a", 0.1399, 0.7048, 0.5139], ["O", "1a", 0.3275, 0.2916, 0.9815], ["O", "1a", 0.3639, 0.8916, 0.1728], ["O", "1a", 0.4509, 0.4243, 0.65], ["O", "1a", 0.5106, 0.5519, 0.3519], ["O", "1a", 0.6108, 0.1113, 0.8222], ["O", "1a", 0.679, 0.7061, 0.0052], ["O", "1a", 0.821, 0.2776, 0.48], ["O", "1a", 0.8487, 0.8762, 0.6673], ["O", "1a", 0.9578, 0.4183, 0.1484]], "relaxed_in": "r²SCAN+U (U = 1.7 eV on Mn and 1 eV on V)", "starting_structure": "a calculated one from the Open Quantum Materials Database"}, "values": {"gap_slope_with_pressure_meV_per_GPa": -61.5, "gap_slope_with_log_volume_eV": 5.19, "least_direct_gap_slope_with_log_volume_eV": null, "log_moment_slope_with_log_volume": -0.09, "hydrostatic_bulk_modulus_GPa": 84.3}, "ground_state": {"method": "r²SCAN+U", "program": "dft", "energy_above_hull_meV_per_atom": 18, "band_gap_eV": 1.5, "magnetic_order": "antiferromagnetic", "kind_of_order_is_decided_in_this_method": false}, "notes_on_the_results": {"notes": ["With 2% less and more volume (steps of 0.02 in ln V), and the shape and atoms relaxed, in the same magnetic order, the pressure changes by +1.91 and −1.46 GPa, which is a bulk modulus of 84.3 GPa. Each 1% of volume changes a by 0.27%, b by 0.67% and c by 0.16%, and the angles too.", "The r²SCAN+U gap changes by −106 meV when squeezed and by +102 meV when stretched, so dE/d ln V is 5.19 eV and dE/dP is −61.5 meV per GPa.", "The least direct gap is given no slope, since the cell folds the bands of a smaller one.", "The integral of the spin density's size, which is 0.57 μB per atom, changes by +0.19% when squeezed and by −0.16% when stretched, so d ln m/d ln V is −0.09.", "The remaining notes are on the crystal's structure and ground state.", "The magnetic order is undecided, since the lowest states are too close to rank with confidence.", "The gap depends on the order: in r²SCAN+U and on the same k-points, another state, with a net moment of 10.0 μB per formula unit, has a gap that is 0.27 eV narrower."]}, "run_times": {"this_property": ["r²SCAN+U relaxation in a fixed cell, 11 runs (36 atoms, 120 k-points, spin-polarised): from 2.1 min (4 steps) to 4.5 min (6 steps) on 16 vCPUs (AMD EPYC), summing to 36 min.", "r²SCAN+U single point with band energies, 3 runs (36 atoms, 120 k-points, bands at 43 k-points, spin-polarised): 77 s to 2.1 min each on 16 vCPUs (AMD EPYC), summing to 5.0 min.", "Together these used 11 vCPU-hours."]}}